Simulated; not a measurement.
{"formula": "CoPSe", "space_group": "Pbca", "property": "surface energy and band edges", "of": {"face": "(0 1 0)", "termination": "Se, with CoP at 0.62 Å beneath it as cut"}, "method": {"name": "r²SCAN on a slab, with HSE06 for the band edges that are marked so", "program": "dft", "known_error": "In our tests on ten faces, ionisation energies were on average 0.4 eV off in HSE06 and 0.8 in r²SCAN, and up to 1.1 and 1.7 too low (MgO), and seven faces' affinities 0.3 and 0.4 eV off on average, and up to 0.9 and 1.2; the surface energy is untested."}, "notes": ["The slab has no spin, so any moment that Co would take up at the face is left out.", "The band edges are the crystal's own, and leave out the face's states in the gap.", "The cut breaks 6.4 Co–P (2.22 Å) and 6.4 Co–Se (2.42 Å) bonds per nm², for the two new faces together.", "The slab is bare and stoichiometric. A learned potential (PET-OMat) chose its cut and starting positions, from which r²SCAN relaxed it, with its middle held. A reconstruction may have been missed."], "caution": "Some of these results are doubtful; see the notes after them.", "values": {"surface_energy_J_per_m2": 1.09, "ionisation_energy_eV": 5.58, "electron_affinity_eV": 4.72, "ionisation_energy_hse06_eV": 5.86, "electron_affinity_hse06_eV": 4.4, "gap_at_face_eV": 0.38, "filled_surface_states_above_valence_top_eV": 0.22, "empty_surface_states_below_conduction_bottom_eV": 0.26, "tensile_surface_stress_averaged_over_directions_N_per_m": 0.4, "outer_atoms_move_out_from_slab_middle_A": {"Se": 0.03}}, "structure": {"cell": {"a": 5.577, "b": 5.659, "c": 11.191}, "sites": [["Co", "8c", 0.0135, 0.1787, 0.1198], ["P", "8c", 0.1264, 0.6807, 0.5648], ["Se", "8c", 0.1184, 0.0703, 0.3237]], "relaxed_in": "r²SCAN", "starting_structure": "a calculated one from the Materials Project", "slab": {"atoms": 72, "thickness_A": 17.0, "surface_cell": {"a": 5.58, "b": 11.19, "gamma": 90.0}}}, "ground_state": {"method": "r²SCAN", "program": "dft", "energy_above_hull_meV_per_atom": 0, "magnetic_order": "none"}, "notes_on_the_results": {"notes": ["The band edges in HSE06 rest on its gap for the crystal, of 1.47 eV. If this gap lies between the filled and the empty d levels of Co, HSE06 may overstate it, since in pyrite it sets such levels over 1 eV farther apart than GW does (Zhang and Jiang, 2021, Front. Chem. 9, 747972).", "The remaining notes are on the crystal's structure and ground state.", "At its size, the gap in r²SCAN is typically 20 to 40% too narrow, by our tests, and can be under half the real one."]}, "run_times": {"this_property": ["The learned potential PET-OMat, first guess at the structure, which DFT may not use (24 atoms): 12 s on 4 vCPUs (AMD EPYC).", "The learned potential PET-OMat, screening and relaxations of candidate slabs, 4 runs: from 46 s (at most 128 atoms, 1 face) to 4.5 min (at most 128 atoms, 13 faces) on 16 vCPUs (AMD EPYC), summing to 9.2 min.", "r²SCAN relaxation in a fixed cell, 6 runs (cell with vacuum): from 20 s (24 atoms, 16 k-points, 6 steps) to 47 s (72 atoms, 8 k-points, 5 steps) on 16 vCPUs (AMD EPYC), summing to 3.6 min.", "r²SCAN single point, 5 runs: from 13 s (24 atoms, 9 k-points, cell with vacuum) to 36 s (24 atoms, 30 k-points, cell with vacuum) on 4 vCPUs (AMD EPYC), summing to 2.4 min.", "r²SCAN single point, 7 runs: from 11 s (48 atoms, 6 k-points, cell with vacuum) to 49 s (72 atoms, 18 k-points, cell with vacuum) on 16 vCPUs (AMD EPYC), summing to 3.4 min.", "r²SCAN single point with band energies, 3 runs (cell with vacuum): from 78 s (48 atoms, 30 k-points, bands at 28 k-points) to 2.1 min (72 atoms, 15 k-points, bands at 18 k-points) on 16 vCPUs (AMD EPYC), summing to 4.9 min.", "r²SCAN single point with band energies, 2 runs (24 atoms, bands at 1 k-point): 24 s (64 k-points) and 25 s (75 k-points) on 4 vCPUs (AMD EPYC).", "HSE06 single point with band energies (24 atoms, 75 k-points, bands at 6 k-points): 55 s on 32 vCPUs (AMD EPYC).", "HSE06 single point, 3 runs (cell with vacuum): from 39 s (24 atoms, 9 k-points) to 2.4 min (48 atoms, 6 k-points) on 16 vCPUs (AMD EPYC), summing to 5.4 min.", "Together these used 7.8 vCPU-hours.", "These runs were for 3 cuts of its faces together."]}}